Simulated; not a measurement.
{"series": "Metals through monolayer h-BN with a divacancy", "what_changes": "the metal", "about": "These values are gathered from the members' own records, and the series may have further members that aren't given here. A pair of members is compared in the methods that have both. The methods disagree on it if two put it in opposite orders, each by more than any stated margin, and it's otherwise too close to tell if one is within that margin. Signs are counted likewise. A percentage is null where the mean size is within the margin. Agreement between methods doesn't show that they're right.", "quantities": [{"quantity": "the barrier for one neutral atom to pass through, from where it lands on the upper face (0 where it falls into the opening; a low one can hide a deep trap, as it leaves out the energy to get away), in eV", "methods_and_checks": ["Plane-wave PAW DFT in our DFT code, on a neutral, free-standing sheet. r²SCAN+rVV10 (in TaS₂ and NbS₂, rev-vdW-DF2) relaxed the minima and paths, which the learned potential PET-MAD-S 1.6 proposed, and the other functionals are single points at its structures. The barriers are unchecked, as we found no measured one for a metal's passage through a known opening. Against related measurements, mostly on supported sheets or bulk crystals, r²SCAN+rVV10 missed two of our marks. Taking a top under the free atom's energy plus 0.3 eV as passable, it gave 4 of 5 reported outcomes (3 of them inferred with DFT's help), but not the only one that was blocked, Au at bilayer silica. For K on graphene it gave a binding 46% (0.46 eV) stronger, and a height just over 7% lower, than those on graphite, against marks of 25% and 7%. It met our marks on 6 bond lengths in graphene's holes (1.2% off on average; 4 are EXAFS fits of N-doped carbon powders) and on adatoms' sites and magnetism (5 of 6 right, but not Co's site). The search can miss a lower path or minimum. A second one, with other random starts and twice the effort, moved 5 of 58 random cases' barriers by over 0.1 eV: one down by 0.4 eV (53%), and four up by 8 to 14%. Another learned potential led DFT to a barrier over 0.1 eV lower in 2 of 27 (by 4 to 5%), and to such a deeper minimum in 1 of 28 (by 7% of its binding). Cells about twice as large moved 10 barriers by 0.05 eV on average (1.5% of their mean, but 45% of the smallest), and their binding energies by up to 7%, though the cases that depend most on the k-mesh weren't among them. In 4 cases VASP, on the same structures, differed by up to 0.02 eV in the barrier (at most 8%) and up to 0.13 eV in the binding energy (29% of that one)."], "members": [{"member": "Li", "note": "In r²SCAN+rVV10 the opening holds the atom 4.5 eV more tightly than the perfect sheet does, so getting away costs more than passing.", "r²SCAN+rVV10": 0.49, "HSE06+rVV10": 0.49, "rev-vdW-DF2": 0.5, "RPBE": 0.53}, {"member": "Na", "note": "In r²SCAN+rVV10 the opening holds the atom 3.6 eV more tightly than the perfect sheet does, so getting away costs more than passing.", "r²SCAN+rVV10": 2.11, "HSE06+rVV10": 2.18, "rev-vdW-DF2": 2.09, "RPBE": 2.16}, {"member": "Mg", "note": "In r²SCAN+rVV10 the opening holds the atom 5.7 eV more tightly than the perfect sheet does, so getting away costs more than passing.", "r²SCAN+rVV10": 0.19, "HSE06+rVV10": 0.18, "rev-vdW-DF2": 0.25, "RPBE": 0.29}, {"member": "Al", "note": "From above the atom relaxes as far as it does from below, so no barrier was found on the way in. What holds it back is the depth of its minimum. Another drop stopped further out, at a height of 0.8 Å and 0.3 eV higher in r²SCAN+rVV10, and the hop in from there wasn't climbed. In r²SCAN+rVV10 the opening holds the atom 8.0 eV more tightly than the perfect sheet does, so getting away costs more than passing.", "r²SCAN+rVV10": 0.0}, {"member": "K", "r²SCAN+rVV10": 4.84, "HSE06+rVV10": 4.93, "rev-vdW-DF2": 4.64, "RPBE": 4.78}, {"member": "Ca", "note": "In r²SCAN+rVV10 the opening holds the atom 6.6 eV more tightly than the perfect sheet does, so getting away costs more than passing.", "r²SCAN+rVV10": 2.25, "HSE06+rVV10": 2.23, "rev-vdW-DF2": 2.24, "RPBE": 2.3}, {"member": "Sc", "note": "In r²SCAN+rVV10 the opening holds the atom 7.9 eV more tightly than the perfect sheet does, so getting away costs more than passing.", "r²SCAN+rVV10": 0.91, "HSE06+rVV10": 0.87, "rev-vdW-DF2": 0.99, "RPBE": 1.01}, {"member": "Ti", "note": "In r²SCAN+rVV10 the opening holds the atom 7.8 eV more tightly than the perfect sheet does, so getting away costs more than passing.", "r²SCAN+rVV10": 0.63, "HSE06+rVV10": 0.64, "rev-vdW-DF2": 0.64, "RPBE": 0.68}, {"member": "V", "note": "In r²SCAN+rVV10 the opening holds the atom 7.6 eV more tightly than the perfect sheet does, so getting away costs more than passing.", "r²SCAN+rVV10": 0.64, "HSE06+rVV10": 0.65, "rev-vdW-DF2": 0.59, "RPBE": 0.62}, {"member": "Cr", "note": "In r²SCAN+rVV10 the opening holds the atom 6.4 eV more tightly than the perfect sheet does, so getting away costs more than passing.", "r²SCAN+rVV10": 0.17, "HSE06+rVV10": 0.19, "rev-vdW-DF2": 0.16, "RPBE": 0.19}, {"member": "Mn", "note": "In r²SCAN+rVV10 the opening holds the atom 6.9 eV more tightly than the perfect sheet does, so getting away costs more than passing.", "r²SCAN+rVV10": 0.05, "HSE06+rVV10": 0.04, "rev-vdW-DF2": 0.08, "RPBE": 0.13}, {"member": "Fe", "note": "In r²SCAN+rVV10 the opening holds the atom 7.4 eV more tightly than the perfect sheet does, so getting away costs more than passing.", "r²SCAN+rVV10": 0.16, "HSE06+rVV10": 0.14, "rev-vdW-DF2": 0.22, "RPBE": 0.24}, {"member": "Co", "note": "In r²SCAN+rVV10 the opening holds the atom 6.9 eV more tightly than the perfect sheet does, so getting away costs more than passing.", "r²SCAN+rVV10": 0.16, "HSE06+rVV10": 0.14, "rev-vdW-DF2": 0.24, "RPBE": 0.26}, {"member": "Ni", "note": "In r²SCAN+rVV10 the opening holds the atom 7.0 eV more tightly than the perfect sheet does, so getting away costs more than passing.", "r²SCAN+rVV10": 0.3, "HSE06+rVV10": 0.24, "rev-vdW-DF2": 0.27, "RPBE": 0.41}, {"member": "Cu", "note": "From above the atom relaxes as far as it does from below, so no barrier was found on the way in. What holds it back is the depth of its minimum. In r²SCAN+rVV10 the opening holds the atom 6.2 eV more tightly than the perfect sheet does, so getting away costs more than passing.", "r²SCAN+rVV10": 0.0}, {"member": "Zn", "note": "From above the atom relaxes as far as it does from below, so no barrier was found on the way in. What holds it back is the depth of its minimum. In r²SCAN+rVV10 the opening holds the atom 5.5 eV more tightly than the perfect sheet does, so getting away costs more than passing.", "r²SCAN+rVV10": 0.0}, {"member": "Ga", "note": "From above the atom relaxes as far as it does from below, so no barrier was found on the way in. What holds it back is the depth of its minimum. Another drop stopped further out, at a height of 0.7 Å and 0.3 eV higher in r²SCAN+rVV10, and the hop in from there wasn't climbed. In r²SCAN+rVV10 the opening holds the atom 6.4 eV more tightly than the perfect sheet does, so getting away costs more than passing.", "r²SCAN+rVV10": 0.0}, {"member": "Sr", "note": "In r²SCAN+rVV10 the opening holds the atom 6.2 eV more tightly than the perfect sheet does, so getting away costs more than passing.", "r²SCAN+rVV10": 3.75, "HSE06+rVV10": 3.72, "rev-vdW-DF2": 3.68, "RPBE": 3.74}, {"member": "Y", "note": "In r²SCAN+rVV10 the opening holds the atom 7.9 eV more tightly than the perfect sheet does, so getting away costs more than passing.", "r²SCAN+rVV10": 2.09, "HSE06+rVV10": 2.1, "rev-vdW-DF2": 2.24, "RPBE": 2.19}, {"member": "Zr", "note": "In r²SCAN+rVV10 the opening holds the atom 8.2 eV more tightly than the perfect sheet does, so getting away costs more than passing. A fresh run at the top of the path ended 0.14 eV over the relaxation's electronic state. The lower energy is given, and the other runs there started from the fresh one.", "r²SCAN+rVV10": 1.37, "HSE06+rVV10": 1.49, "rev-vdW-DF2": 1.48, "RPBE": 1.51}, {"member": "Nb", "note": "In r²SCAN+rVV10 the opening holds the atom 8.2 eV more tightly than the perfect sheet does, so getting away costs more than passing.", "r²SCAN+rVV10": 1.07, "HSE06+rVV10": 1.12, "rev-vdW-DF2": 1.08, "RPBE": 1.1}, {"member": "Mo", "note": "In r²SCAN+rVV10 the cell's moment is 2 μB at the upper landing and 4 at the top, so the barrier assumes that the spin changes freely on the way. In r²SCAN+rVV10 the opening holds the atom 7.3 eV more tightly than the perfect sheet does, so getting away costs more than passing.", "r²SCAN+rVV10": 1.25, "HSE06+rVV10": 1.21, "rev-vdW-DF2": 1.43, "RPBE": 1.45}, {"member": "Ru", "note": "In r²SCAN+rVV10 the cell's moment is 0 μB at the upper landing and 2 at the top, so the barrier assumes that the spin changes freely on the way. In r²SCAN+rVV10 the opening holds the atom 7.4 eV more tightly than the perfect sheet does, so getting away costs more than passing. At the top an electronic state lies 0.74 eV under the one that the band followed. Its energy is given, though the structure isn't that state's own saddle.", "r²SCAN+rVV10": 0.98, "HSE06+rVV10": 0.96, "rev-vdW-DF2": 1.21, "RPBE": 1.17}, {"member": "Rh", "note": "In r²SCAN+rVV10 the opening holds the atom 6.8 eV more tightly than the perfect sheet does, so getting away costs more than passing.", "r²SCAN+rVV10": 0.71, "HSE06+rVV10": 0.66, "rev-vdW-DF2": 0.77, "RPBE": 0.8}, {"member": "Pd", "note": "In r²SCAN+rVV10 the opening holds the atom 5.1 eV more tightly than the perfect sheet does, so getting away costs more than passing.", "r²SCAN+rVV10": 0.77, "HSE06+rVV10": 0.75, "rev-vdW-DF2": 0.8, "RPBE": 0.87}, {"member": "Ag", "note": "In r²SCAN+rVV10 the opening holds the atom 4.2 eV more tightly than the perfect sheet does, so getting away costs more than passing.", "r²SCAN+rVV10": 0.11, "HSE06+rVV10": 0.09, "rev-vdW-DF2": 0.16, "RPBE": 0.24}, {"member": "Cd", "note": "In r²SCAN+rVV10 the opening holds the atom 3.7 eV more tightly than the perfect sheet does, so getting away costs more than passing.", "r²SCAN+rVV10": 0.03, "HSE06+rVV10": 0.03, "rev-vdW-DF2": 0.04, "RPBE": 0.07}, {"member": "In", "note": "In r²SCAN+rVV10 the opening holds the atom 4.8 eV more tightly than the perfect sheet does, so getting away costs more than passing.", "r²SCAN+rVV10": 0.43, "HSE06+rVV10": 0.39, "rev-vdW-DF2": 0.51, "RPBE": 0.66}, {"member": "Sn", "note": "In r²SCAN+rVV10 the opening holds the atom 6.3 eV more tightly than the perfect sheet does, so getting away costs more than passing.", "r²SCAN+rVV10": 1.27, "HSE06+rVV10": 1.13, "rev-vdW-DF2": 1.44, "RPBE": 1.6}, {"member": "Sb", "note": "In r²SCAN+rVV10 the opening holds the atom 5.6 eV more tightly than the perfect sheet does, so getting away costs more than passing.", "r²SCAN+rVV10": 1.47, "HSE06+rVV10": 1.37, "rev-vdW-DF2": 1.49, "RPBE": 1.54}, {"member": "Cs", "r²SCAN+rVV10": 5.67, "HSE06+rVV10": 5.6, "rev-vdW-DF2": 5.6, "RPBE": 5.72}, {"member": "Hf", "note": "In r²SCAN+rVV10 the opening holds the atom 8.8 eV more tightly than the perfect sheet does, so getting away costs more than passing.", "r²SCAN+rVV10": 1.1, "HSE06+rVV10": 1.13, "rev-vdW-DF2": 1.16, "RPBE": 1.23}, {"member": "Ta", "note": "In r²SCAN+rVV10 the opening holds the atom 9.6 eV more tightly than the perfect sheet does, so getting away costs more than passing.", "r²SCAN+rVV10": 0.92, "HSE06+rVV10": 0.98, "rev-vdW-DF2": 0.98, "RPBE": 1.02}, {"member": "W", "note": "In r²SCAN+rVV10 the cell's moment is 2 μB at the upper landing and 0 at the top, so the barrier assumes that the spin changes freely on the way. In r²SCAN+rVV10 the opening holds the atom 8.8 eV more tightly than the perfect sheet does, so getting away costs more than passing.", "r²SCAN+rVV10": 1.02, "HSE06+rVV10": 1.11, "rev-vdW-DF2": 0.89, "RPBE": 0.94}, {"member": "Re", "note": "In r²SCAN+rVV10 the cell's moment is 1 μB at the upper landing and 3 at the top, so the barrier assumes that the spin changes freely on the way. In r²SCAN+rVV10 the opening holds the atom 8.5 eV more tightly than the perfect sheet does, so getting away costs more than passing.", "r²SCAN+rVV10": 0.9, "HSE06+rVV10": 0.75, "rev-vdW-DF2": 1.14, "RPBE": 1.04}, {"member": "Ir", "note": "In r²SCAN+rVV10 the opening holds the atom 8.2 eV more tightly than the perfect sheet does, so getting away costs more than passing.", "r²SCAN+rVV10": 0.67, "HSE06+rVV10": 0.58, "rev-vdW-DF2": 0.74, "RPBE": 0.81}, {"member": "Pt", "note": "In r²SCAN+rVV10 the cell's moment is 2 μB at the upper landing and 0 at the top, so the barrier assumes that the spin changes freely on the way. In r²SCAN+rVV10 the opening holds the atom 6.8 eV more tightly than the perfect sheet does, so getting away costs more than passing.", "r²SCAN+rVV10": 0.4, "HSE06+rVV10": 0.29, "rev-vdW-DF2": 0.26, "RPBE": 0.34}, {"member": "Au", "note": "In r²SCAN+rVV10 the opening holds the atom 5.5 eV more tightly than the perfect sheet does, so getting away costs more than passing.", "r²SCAN+rVV10": 0.12, "HSE06+rVV10": 0.1, "rev-vdW-DF2": 0.16, "RPBE": 0.22}, {"member": "Pb", "note": "In r²SCAN+rVV10 the opening holds the atom 5.6 eV more tightly than the perfect sheet does, so getting away costs more than passing.", "r²SCAN+rVV10": 2.42, "HSE06+rVV10": 2.27, "rev-vdW-DF2": 2.52, "RPBE": 2.74}, {"member": "Bi", "note": "In r²SCAN+rVV10 the opening holds the atom 4.8 eV more tightly than the perfect sheet does, so getting away costs more than passing.", "r²SCAN+rVV10": 2.66, "HSE06+rVV10": 2.57, "rev-vdW-DF2": 2.63, "RPBE": 2.71}], "agreement": {"margin": 0.1, "all methods": {"on_each_member's_sign": {"agree": 32, "disagree": 0, "too_close_to_tell": 4}, "on_each_pair's_order": {"agree": 539, "disagree": 5, "too_close_to_tell": 86}}, "HSE06+rVV10 against r²SCAN+rVV10": {"on_each_member's_sign": {"agree": 32, "disagree": 0, "too_close_to_tell": 4}, "on_each_pair's_order": {"agree": 561, "disagree": 0, "too_close_to_tell": 69}, "mean_difference": -0.0211, "mean_absolute_difference_as_percent_of_the_mean_size": 4.3, "mean_absolute_difference_in_changes_between_members_as_percent_of_their_mean_size": 5.7}, "rev-vdW-DF2 against r²SCAN+rVV10": {"on_each_member's_sign": {"agree": 34, "disagree": 0, "too_close_to_tell": 2}, "on_each_pair's_order": {"agree": 558, "disagree": 1, "too_close_to_tell": 71}, "mean_difference": 0.0344, "mean_absolute_difference_as_percent_of_the_mean_size": 6.3, "mean_absolute_difference_in_changes_between_members_as_percent_of_their_mean_size": 8.1}, "RPBE against r²SCAN+rVV10": {"on_each_member's_sign": {"agree": 34, "disagree": 0, "too_close_to_tell": 2}, "on_each_pair's_order": {"agree": 563, "disagree": 0, "too_close_to_tell": 67}, "mean_difference": 0.0897, "mean_absolute_difference_as_percent_of_the_mean_size": 8.4, "mean_absolute_difference_in_changes_between_members_as_percent_of_their_mean_size": 7.5}}}, {"quantity": "the atom's binding energy in the deepest minimum that was found at the opening with the sheet's atoms in their places, from the free atom (positive where it binds), in eV", "methods_and_checks": ["Plane-wave PAW DFT in our DFT code, on a neutral, free-standing sheet. r²SCAN+rVV10 (in TaS₂ and NbS₂, rev-vdW-DF2) relaxed the minima and paths, which the learned potential PET-MAD-S 1.6 proposed, and the other functionals are single points at its structures. The barriers are unchecked, as we found no measured one for a metal's passage through a known opening. Against related measurements, mostly on supported sheets or bulk crystals, r²SCAN+rVV10 missed two of our marks. Taking a top under the free atom's energy plus 0.3 eV as passable, it gave 4 of 5 reported outcomes (3 of them inferred with DFT's help), but not the only one that was blocked, Au at bilayer silica. For K on graphene it gave a binding 46% (0.46 eV) stronger, and a height just over 7% lower, than those on graphite, against marks of 25% and 7%. It met our marks on 6 bond lengths in graphene's holes (1.2% off on average; 4 are EXAFS fits of N-doped carbon powders) and on adatoms' sites and magnetism (5 of 6 right, but not Co's site). The search can miss a lower path or minimum. A second one, with other random starts and twice the effort, moved 5 of 58 random cases' barriers by over 0.1 eV: one down by 0.4 eV (53%), and four up by 8 to 14%. Another learned potential led DFT to a barrier over 0.1 eV lower in 2 of 27 (by 4 to 5%), and to such a deeper minimum in 1 of 28 (by 7% of its binding). Cells about twice as large moved 10 barriers by 0.05 eV on average (1.5% of their mean, but 45% of the smallest), and their binding energies by up to 7%, though the cases that depend most on the k-mesh weren't among them. In 4 cases VASP, on the same structures, differed by up to 0.02 eV in the barrier (at most 8%) and up to 0.13 eV in the binding energy (29% of that one)."], "members": [{"member": "Li", "r²SCAN+rVV10": 4.69, "HSE06+rVV10": 4.7, "rev-vdW-DF2": 4.66, "RPBE": 4.37}, {"member": "Na", "r²SCAN+rVV10": 3.71, "HSE06+rVV10": 3.65, "rev-vdW-DF2": 3.57, "RPBE": 3.28}, {"member": "Mg", "r²SCAN+rVV10": 5.81, "HSE06+rVV10": 5.82, "rev-vdW-DF2": 5.31, "RPBE": 4.89}, {"member": "Al", "r²SCAN+rVV10": 8.29, "HSE06+rVV10": 8.43, "rev-vdW-DF2": 7.65, "RPBE": 7.0}, {"member": "K", "r²SCAN+rVV10": 3.82, "HSE06+rVV10": 3.76, "rev-vdW-DF2": 3.69, "RPBE": 3.32}, {"member": "Ca", "r²SCAN+rVV10": 6.83, "HSE06+rVV10": 6.69, "rev-vdW-DF2": 6.47, "RPBE": 5.94}, {"member": "Sc", "r²SCAN+rVV10": 8.56, "HSE06+rVV10": 8.43, "rev-vdW-DF2": 8.35, "RPBE": 7.7}, {"member": "Ti", "r²SCAN+rVV10": 8.67, "HSE06+rVV10": 8.71, "rev-vdW-DF2": 8.79, "RPBE": 8.05}, {"member": "V", "r²SCAN+rVV10": 8.26, "HSE06+rVV10": 8.17, "rev-vdW-DF2": 8.22, "RPBE": 7.5}, {"member": "Cr", "r²SCAN+rVV10": 6.69, "HSE06+rVV10": 6.65, "rev-vdW-DF2": 6.68, "RPBE": 5.95}, {"member": "Mn", "r²SCAN+rVV10": 7.04, "HSE06+rVV10": 6.74, "rev-vdW-DF2": 6.75, "RPBE": 6.07}, {"member": "Fe", "r²SCAN+rVV10": 7.75, "HSE06+rVV10": 7.32, "rev-vdW-DF2": 7.42, "RPBE": 6.68}, {"member": "Co", "r²SCAN+rVV10": 7.65, "HSE06+rVV10": 7.21, "rev-vdW-DF2": 7.33, "RPBE": 6.53}, {"member": "Ni", "r²SCAN+rVV10": 7.63, "HSE06+rVV10": 7.18, "rev-vdW-DF2": 7.26, "RPBE": 6.46}, {"member": "Cu", "r²SCAN+rVV10": 6.8, "HSE06+rVV10": 6.26, "rev-vdW-DF2": 6.14, "RPBE": 5.35}, {"member": "Zn", "r²SCAN+rVV10": 5.67, "HSE06+rVV10": 5.58, "rev-vdW-DF2": 4.88, "RPBE": 4.16}, {"member": "Ga", "r²SCAN+rVV10": 6.72, "HSE06+rVV10": 6.85, "rev-vdW-DF2": 6.02, "RPBE": 5.28}, {"member": "Sr", "r²SCAN+rVV10": 6.45, "HSE06+rVV10": 6.39, "rev-vdW-DF2": 6.05, "RPBE": 5.53}, {"member": "Y", "r²SCAN+rVV10": 8.51, "HSE06+rVV10": 8.67, "rev-vdW-DF2": 8.36, "RPBE": 7.66}, {"member": "Zr", "note": "A fresh run at the top of the path ended 0.14 eV over the relaxation's electronic state. The lower energy is given, and the other runs there started from the fresh one.", "r²SCAN+rVV10": 9.26, "HSE06+rVV10": 9.64, "rev-vdW-DF2": 9.34, "RPBE": 8.5}, {"member": "Nb", "r²SCAN+rVV10": 9.1, "HSE06+rVV10": 9.36, "rev-vdW-DF2": 9.41, "RPBE": 8.43}, {"member": "Mo", "r²SCAN+rVV10": 7.58, "HSE06+rVV10": 7.77, "rev-vdW-DF2": 8.0, "RPBE": 6.98}, {"member": "Ru", "note": "At the top an electronic state lies 0.74 eV under the one that the band followed. Its energy is given, though the structure isn't that state's own saddle.", "r²SCAN+rVV10": 8.28, "HSE06+rVV10": 8.15, "rev-vdW-DF2": 8.69, "RPBE": 7.56}, {"member": "Rh", "r²SCAN+rVV10": 7.76, "HSE06+rVV10": 7.51, "rev-vdW-DF2": 7.98, "RPBE": 6.88}, {"member": "Pd", "r²SCAN+rVV10": 6.36, "HSE06+rVV10": 5.77, "rev-vdW-DF2": 5.86, "RPBE": 4.88}, {"member": "Ag", "r²SCAN+rVV10": 4.49, "HSE06+rVV10": 4.21, "rev-vdW-DF2": 4.11, "RPBE": 3.11}, {"member": "Cd", "r²SCAN+rVV10": 3.89, "HSE06+rVV10": 3.92, "rev-vdW-DF2": 3.3, "RPBE": 2.46}, {"member": "In", "r²SCAN+rVV10": 5.09, "HSE06+rVV10": 5.2, "rev-vdW-DF2": 4.64, "RPBE": 3.96}, {"member": "Sn", "r²SCAN+rVV10": 6.85, "HSE06+rVV10": 7.05, "rev-vdW-DF2": 6.71, "RPBE": 5.96}, {"member": "Sb", "r²SCAN+rVV10": 5.79, "HSE06+rVV10": 6.07, "rev-vdW-DF2": 5.75, "RPBE": 4.88}, {"member": "Cs", "r²SCAN+rVV10": 3.91, "HSE06+rVV10": 3.89, "rev-vdW-DF2": 3.78, "RPBE": 3.33}, {"member": "Hf", "r²SCAN+rVV10": 9.7, "HSE06+rVV10": 9.77, "rev-vdW-DF2": 9.23, "RPBE": 8.45}, {"member": "Ta", "r²SCAN+rVV10": 10.37, "HSE06+rVV10": 10.51, "rev-vdW-DF2": 10.13, "RPBE": 9.3}, {"member": "W", "r²SCAN+rVV10": 9.11, "HSE06+rVV10": 9.3, "rev-vdW-DF2": 9.3, "RPBE": 8.19}, {"member": "Re", "r²SCAN+rVV10": 8.73, "HSE06+rVV10": 8.63, "rev-vdW-DF2": 8.71, "RPBE": 7.68}, {"member": "Ir", "r²SCAN+rVV10": 9.29, "HSE06+rVV10": 9.24, "rev-vdW-DF2": 9.35, "RPBE": 8.23}, {"member": "Pt", "r²SCAN+rVV10": 8.55, "HSE06+rVV10": 8.25, "rev-vdW-DF2": 8.19, "RPBE": 7.15}, {"member": "Au", "r²SCAN+rVV10": 6.04, "HSE06+rVV10": 5.79, "rev-vdW-DF2": 5.56, "RPBE": 4.51}, {"member": "Pb", "r²SCAN+rVV10": 6.11, "HSE06+rVV10": 6.33, "rev-vdW-DF2": 6.08, "RPBE": 5.32}, {"member": "Bi", "r²SCAN+rVV10": 4.93, "HSE06+rVV10": 5.24, "rev-vdW-DF2": 5.06, "RPBE": 4.17}], "agreement": {"margin": 0.1, "all methods": {"on_each_member's_sign": {"agree": 40, "disagree": 0}, "on_each_pair's_order": {"agree": 702, "disagree": 38, "too_close_to_tell": 40}}, "HSE06+rVV10 against r²SCAN+rVV10": {"on_each_member's_sign": {"agree": 40, "disagree": 0}, "on_each_pair's_order": {"agree": 728, "disagree": 12, "too_close_to_tell": 40}, "mean_difference": -0.0482, "mean_absolute_difference_as_percent_of_the_mean_size": 2.7, "mean_absolute_difference_in_changes_between_members_as_percent_of_their_mean_size": 13.3}, "rev-vdW-DF2 against r²SCAN+rVV10": {"on_each_member's_sign": {"agree": 40, "disagree": 0}, "on_each_pair's_order": {"agree": 721, "disagree": 16, "too_close_to_tell": 43}, "mean_difference": -0.199, "mean_absolute_difference_as_percent_of_the_mean_size": 4.2, "mean_absolute_difference_in_changes_between_members_as_percent_of_their_mean_size": 17.1}, "RPBE against r²SCAN+rVV10": {"on_each_member's_sign": {"agree": 40, "disagree": 0}, "on_each_pair's_order": {"agree": 719, "disagree": 18, "too_close_to_tell": 43}, "mean_difference": -0.977, "mean_absolute_difference_as_percent_of_the_mean_size": 13.9, "mean_absolute_difference_in_changes_between_members_as_percent_of_their_mean_size": 17.7}}}]}